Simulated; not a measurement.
{"property": "core-level binding energies and their shifts (XPS)", "surface": "bare NiSi(010), in the setting Pnma, whose b is the shortest axis", "species": "Si2Cl6 (hexachlorodisilane), adsorbed whole. 1 of its Cl is bonded to 1 Ni of the surface.", "structure_from": "r²SCAN+rVV10 in our DFT code relaxed it, after a search with a learned potential. It's the lowest structure found in which the adsorbate stays whole, but the search also met a lower product of a reaction. In that functional it lies at -0.79 eV from the clean slab and the free adsorbate.", "series": ["Core levels after adsorption of Si2Cl6 on bare silicides and aluminides, changing the compound"], "slab": "The slab was cut from the bulk crystal, with 5 atomic layers. The lowest 2 are held at the bulk's places. Here its cell has 40 Ni, 42 Si and 6 Cl in all, on 1.13 nm², which makes 0.89 of the added species per nm². This five-layer slab takes a (1×2) distortion of up to 0.5 Å, which is calculated and not a measured one, and an adsorbate can change it. The clean face is metastable, as a rearranged form of a slab of 80 atoms lies about 0.1 eV lower in r²SCAN+rVV10.", "definition": "A binding energy is the energy that takes one electron out of that atom's core shell, with the other electrons relaxed and the nuclei held, as in the main line of an X-ray photoelectron spectrum (XPS). It counts from the Fermi level. For a shift from a gas, the clean face's work function is added. A shift is this line less the other, so that a positive one is a higher binding energy. Its initial-state part is the change in the depth of the shell's Kohn–Sham level without a hole, and its final-state part is the rest, which is negative where the hole is better screened. Satellites, multiplets and vibrations are left out.", "method": "Plane-wave PAW DFT in VASP 6.6.1, in r²SCAN, RPBE and PBEsol, all on that one structure, with a cutoff of 450 eV, real-space projectors, Gaussian smearing of 0.15 eV, a shifted 3×3 mesh, and the Coulomb kernel cut off across the vacuum. The PAW files are Ni, Si_GW and Cl_GW. Each energy is the difference of two self-consistent total energies, with and without the hole (ΔSCF). The hole is spherical and has no spin, and the rest of the core is frozen. The runs have no spin. The electron goes to the Fermi level. Our own classical correction, for a charge and its mirror image with the calculated dipole, takes out the repulsion of the hole's periodic images. Charges are Bader's, from critic2, and count the hole's own. They're only a rough guide to a shift, since a hole makes its atom's basin swell, and the border between two atoms of one element moves easily. So a species' gain of Bader electrons overstates what the hole draws from the slab, most of all where its atom is bonded to the surface. A bond here is a distance within about 0.4 Å of the sum of two covalent radii.", "scale": "The calculation gives only differences, so each functional is made to match one measured line of each element, which no shift depends on: Si 2p3/2 at 107.1 eV in SiH4 gas (our estimate from the 107.3 eV that Ozaki et al., 2016 give for Si 2p, which we take for the doublet's centre); Cl 2p3/2 at 207.39 eV in HCl gas (as given by Beach, 1985); Ni 2p3/2 at 852.8 eV from the Fermi level in NiAl (as given by Hsu et al., 1988).", "known_errors": "Our lab check was on faces of metals, clean and with atoms or small molecules. r²SCAN missed 19 measured shifts of the substrate's own top atoms by 0.07 eV on average, or 20% of their mean size (RPBE by 0.06 eV and PBEsol by 0.06 eV), and by 0.1 at most, and had the right sign in 15 of the 15 of 0.2 eV or more. It missed 34 binding energies by 0.20 eV on average, or 0.05% (RPBE by 0.26 eV and PBEsol by 0.27 eV), and by 0.7 at most. In a change of those from one species or surface to another it missed by 0.29 eV, or 23% of the changes' mean size. That met our own marks. It had no case like this one, with such a species on this sort of substrate, so these values' errors may be larger. The scale of Ni is set in a metallic crystal, and carries over to other materials less well. On such scales r²SCAN's binding energies of gases were off from measurements by -0.1 to +0.1 eV for Sn, -1.2 to -0.3 eV for Ti, -1.1 to -0.3 eV for Cr, +0.3 to +0.4 eV for Fe and +0.2 to +0.9 eV for Co (at most 0.3%), and no other element was tested. A distance between such a line and another element's has that error too, and shifts between like compounds should be surer. On the molecules by which we chose the PAW files, r²SCAN's shifts differed on average from those of all-electron PySCF, whose whole core relaxes, by 0.18 eV for Si (7%; 6 molecules; 0.11 eV in the final-state part alone), 0.09 eV for Cl (3%; 7 molecules; 0.03 eV in the final-state part alone) and 0.08 eV for Ni (8%; 3 molecules; 0.23 eV in the final-state part alone). In tests on Al, Cu or Ru, a line moved by 0.02 eV on average and 0.07 at most with the holes twice as far apart, at the same coverage (6 holes, in PBEsol); by 0.01 eV on average and 0.02 at most with a finer k-mesh (6 holes, in PBEsol); by 0.04 eV on average and 0.14 at most with a cutoff of 600 eV and exact projectors (6 holes, in r²SCAN). At the top of a tall species the holes' distance moved one by 0.11 eV. No thicker slab of a metal was tested. No shift of a surface species from a free molecule was checked against measurements, and such a one also has the error of the face's vacuum level. The lines are for this coverage, and include the field of the species in the other cells. In three PBEsol tests outside metals, a quarter of the coverage moved a line by 0.14 to 0.37 eV, or 14 to 27% of the species' change to the vacuum level. A line also depends on its structure: bonds 0.02 Å shorter moved one molecule's Hf 4f by 0.22 eV.", "substrate": {"about": "Its own lines are of a hole in a supercell of 96 atoms of the bulk crystal, at the slab's calculated lattice. The scales' crystals have lattices of their own, so even a pure metal's line can differ a little from the one that sets its scale.", "binding_energy_eV": {"Ni 2p3/2": {"r²SCAN": 853.74, "RPBE": 853.68, "PBEsol": 853.66}, "Si 2p3/2": {"r²SCAN": 99.57, "RPBE": 99.68, "PBEsol": 99.77}}, "clean_face's_work_function_eV": {"r²SCAN": 4.72, "RPBE": 4.54, "PBEsol": 4.73}, "work_function_with_the_species_in_r²SCAN_eV": 4.24}, "lines": [{"line": "Si 2p3/2", "atom": "Si1", "which_is": "Si in Si2Cl6, bonded to 3 Cl and Si", "atoms_like_it_with_itself": 2, "bond_lengths_ang": {"Cl": [2.03, 2.03, 2.05], "Si": [2.36]}, "height_over_the_clean_face's_outermost_heavy_atom_ang": 3.9, "binding_energy_eV": {"r²SCAN": 103.14, "RPBE": 102.9, "PBEsol": 102.88}, "shifts": [{"from": "the substrate's own line", "eV": {"r²SCAN": 3.57, "RPBE": 3.22, "PBEsol": 3.11}, "initial-state_part_in_r²SCAN_eV": 2.52, "final-state_part_in_r²SCAN_eV": 1.05}, {"from": "free Si2Cl6's Si bonded to 3 Cl and Si", "eV": {"r²SCAN": -1.33, "RPBE": -1.52, "PBEsol": -1.44}, "initial-state_part_in_r²SCAN_eV": 0.66, "final-state_part_in_r²SCAN_eV": -1.99}], "in_r²SCAN": {"bader_charge_without_and_with_the_hole_e": [2.22, 1.19], "species'_gain_of_bader_electrons_with_the_hole": 0.76, "correction_for_the_hole's_images_already_included_eV": -0.02}}, {"line": "Cl 2p3/2", "atom": "Cl2", "which_is": "Cl in Si2Cl6, bonded to Si, and to Ni of the surface", "atoms_like_it_with_itself": 1, "bond_lengths_ang": {"Si": [2.07], "surface Ni": [2.56]}, "height_over_the_clean_face's_outermost_heavy_atom_ang": 2.6, "binding_energy_eV": {"r²SCAN": 200.48, "RPBE": 200.38, "PBEsol": 200.35}, "shifts": [{"from": "free Si2Cl6's Cl bonded to Si", "eV": {"r²SCAN": -1.26, "RPBE": -1.42, "PBEsol": -1.34}, "initial-state_part_in_r²SCAN_eV": 0.92, "final-state_part_in_r²SCAN_eV": -2.18}], "in_r²SCAN": {"bader_charge_without_and_with_the_hole_e": [-0.73, -0.12], "species'_gain_of_bader_electrons_with_the_hole": 0.55, "correction_for_the_hole's_images_already_included_eV": -0.02}}, {"line": "Cl 2p3/2", "atom": "Cl3", "which_is": "Cl in Si2Cl6, bonded to Si", "atoms_like_it_with_itself": 5, "bond_lengths_ang": {"Si": [2.03]}, "height_over_the_clean_face's_outermost_heavy_atom_ang": 5.5, "doubt": "The hole draws much of an electron from the slab, although it lies over 4 Å above the surface. That state may be weak in a spectrum, whose main line would then lie higher.", "binding_energy_eV": {"r²SCAN": 200.77, "RPBE": 200.62, "PBEsol": 200.57}, "shifts": [{"from": "free Si2Cl6's Cl bonded to Si", "eV": {"r²SCAN": -0.97, "RPBE": -1.17, "PBEsol": -1.12}, "initial-state_part_in_r²SCAN_eV": 0.56, "final-state_part_in_r²SCAN_eV": -1.53}], "in_r²SCAN": {"bader_charge_without_and_with_the_hole_e": [-0.72, -0.1], "species'_gain_of_bader_electrons_with_the_hole": 0.7, "range_of_the_like_atoms'_initial-state_shifts_from_this_one_eV": [-0.06, 0.16], "correction_for_the_hole's_images_already_included_eV": -0.12}}, {"line": "Ni 2p3/2", "atom": "Ni4", "which_is": "surface Ni bonded to 4 Si, and to Cl of the species", "atoms_like_it_with_itself": 1, "bond_lengths_ang": {"Si": [2.23, 2.25, 2.29, 2.36], "species Cl": [2.56]}, "height_over_the_clean_face's_outermost_heavy_atom_ang": 0.1, "binding_energy_eV": {"r²SCAN": 852.87, "RPBE": 852.83, "PBEsol": 852.84}, "shifts": [{"from": "the substrate's own line", "eV": {"r²SCAN": -0.87, "RPBE": -0.85, "PBEsol": -0.83}, "initial-state_part_in_r²SCAN_eV": -0.89, "final-state_part_in_r²SCAN_eV": 0.02}], "in_r²SCAN": {"bader_charge_without_and_with_the_hole_e": [-0.41, -0.02], "correction_for_the_hole's_images_already_included_eV": 0.0}}], "agreement_of_the_functionals": {"shifts_whose_sign_they_agree_on": 5, "shifts_whose_sign_they_disagree_on": 0, "their_mean_span": "0.21 eV, or 13% of the shifts' mean size"}, "clean_face's_top_atoms'_binding_energies_in_r²SCAN_eV": ["Si bonded to 4 Ni and Si, 0.0 Å deep: 98.99", "Ni bonded to 4 Si, 0.0 Å deep: 852.90", "Si bonded to 5 Ni, 0.0 Å deep: 99.49", "Ni bonded to 5 Si, 0.1 Å deep: 852.82", "Ni bonded to 6 Si, 1.4 Å deep: 853.49", "Si bonded to 6 Ni and Si, 1.7 Å deep: 99.35", "Ni bonded to 6 Si, 2.0 Å deep: 853.55"], "structure": {"about": "In Å, with z along the outward normal. The atoms with lines are numbered, and the rest of the species and the slab's nearest atoms follow.", "cell_ang": [[10.179, 0.0, 0.0], [0.0, 11.095, 0.0], [0.0, 0.0, 23.0]], "atoms": ["Si1 0.00 0.00 0.00", "Cl2 -3.46 0.24 -1.28", "Cl3 -2.79 1.46 1.68", "Ni4 -2.91 -0.28 -3.72", "Si -2.01 1.22 -0.18", "Cl -1.65 3.05 -1.00", "Cl 0.65 0.21 1.92", "Cl -0.33 -1.96 -0.39", "Cl 1.47 0.75 -1.22", "Si -1.97 -1.19 -5.53", "Si -1.21 1.18 -3.98", "Si -4.34 0.62 -5.28", "Si -3.65 -2.51 -3.90", "Ni -5.43 -0.98 -3.96", "Ni -0.33 -0.97 -3.99", "Ni 2.17 -0.26 -3.78", "Ni -2.80 2.31 -5.26", "Ni -2.87 0.24 -7.11"]}, "run_times": ["the ground state of a slab in VASP, in PBEsol and then RPBE and then r²SCAN (88 atoms): 1,812 s on 16 vCPUs (AMD EPYC).", "a core hole of a slab in VASP, in PBEsol and then RPBE and then r²SCAN, 4 runs (88 atoms): 1,580 to 2,355 s each on 16 vCPUs (AMD EPYC, Intel Xeon)."]}